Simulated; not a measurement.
{"material": "amorphous SiO₂/largely crystalline HfO₂ with an oxide layer of 50% In and 50% Sr", "family": "dipole layers between amorphous silica and largely crystalline hafnia", "design": {"dopant": "Sr", "codopant": "In", "share": 50}, "added_cations_1e14_per_cm2": {"In": 3.63, "Sr": 3.63}, "method": "Learned potentials made this structure. NEP89 quenched the two films, and PET-MAD relaxed them, and then, with every mass set to 25 u, melted the middle of the stack at 5000 K, held it at 3200 K for 4.5 ps, cooled it to 1400 K in 9 ps and then to 100 K, and relaxed it. r²SCAN at 500 eV (PAW, Γ point, dipole correction) then relaxed it for up to 12 steps, towards 0.12 eV/Å. Atoms tagged 0 stayed where the potentials put them, and those tagged 2 moved as one body. The undoped stacks' and crystalline oxides' values were calculated beforehand in the DFT code, with the same PAW files. A threshold shift is the vacuum step of a blank, which is the same stack with a layer of HfO₂, less this stack's.", "check_against_measurements": "This method missed its check: for six elements, differences between mean shifts were 0.32 V off, where 0.25 was allowed and predicting no change gives 0.44. That supports a large change's direction, and not its size. The other quantities are unchecked. No measured shift was compared for In. Measured with Sr alone, in other stacks: the most negative of five caps of unknown dose (Kirsch et al., Applied Physics Letters, 2008), whose shifts were 0.25 to 0.6 V in size (Sivasubramani et al., VLSI Symposium 2007).", "limits": "There is no silicon channel, gate metal or fixed charge, and the layer was put at the interface by hand. The potentials have no explicit long-range electrostatics. PET-MAD's energies favour large dipoles more than r²SCAN's do, so it probably exaggerates differences between layers. The slab's free faces can set its gap. The melt's height is fixed by an assumed volume for each oxide, which the added thickness mostly repeats.", "note": "This is one small glass. Its step scatters from glass to glass by 0.6 to 1.2 V, depending on the layer, so only the mean of many is a prediction. A state's shares are as the DFT code divides it among the atoms, and another division would give other shares.", "zero_of_the_shifts": "The blank only adds HfO₂ to HfO₂, which should shift nothing, yet its vacuum step lies 0.26 ± 0.05 V from that of the stack with no layer, for an unknown cause. So the zero of these shifts is unsure by about that much, and those from the blank were mostly more negative than the measured ones.", "threshold_shift_of_all_cells_V": {"mean": -0.814, "standard_error": 0.07, "cells": 127, "mean_from_the_stack_with_no_layer": -0.549}, "r2SCAN": {"vacuum_step_hafnia_less_silica_eV": -1.859, "slab_gap_eV": 3.336, "highest_filled_state_shares": {"Si": 0.04, "O": 0.95, "Hf": 0.0, "Sr": 0.01, "In": 0.0}, "lowest_empty_state_shares": {"Si": 0.02, "O": 0.58, "Hf": 0.12, "Sr": 0.04, "In": 0.23}, "threshold_shift_V": -0.054, "largest_force_left_eV_per_angstrom": 0.119, "dopants": {"In": {"effective_coordination_number": 4.65, "oxygen_bond_angstrom": 2.114, "share_of_its_oxygens_on_Si": 0.47, "share_of_its_oxygens_on_Hf": 0.59}, "Sr": {"effective_coordination_number": 5.1, "oxygen_bond_angstrom": 2.493, "share_of_its_oxygens_on_Si": 0.6, "share_of_its_oxygens_on_Hf": 0.45}}, "Si_O_Si_bridges": 41, "oxygens_on_one_Si": 14, "O_O_bonds": 0}, "structure_from_the_learned_potentials": {"cell_angstrom": [10.5, 10.5, 29.0], "elements": "Si Si O O O O Si Si O Si Si Si O O Si O O O O O Si Si Si O Si Si O O Si Si O Si O O O O O Si Si O O O O O O O O O O O Si O Si O O O Si O O O Si O O O O O O O O Si Si O O O O O O O O Hf Hf O Hf Hf O O Hf O O Hf Hf O O O Hf O O O O O O O Hf O O Hf Hf Hf Hf O O Hf Hf O O O Hf Hf O O O O O O Hf O O Hf Hf O O O O Hf O O Hf O O O Hf O Hf O O Sr O Sr O In Sr O O O In In O In Sr O O O", "tags": "010100010111011111010101011000001110111100011011101101011010000110011010122222112222222112211212121211111112222112212221112122121212211111221111111111111111111111", "positions_angstrom": [[0.085, 1.847, 6.264], [1.108, 8.204, 9.298], [5.733, 1.923, 8.927], [0.769, 1.212, 10.555], [9.48, 2.924, 5.633], [9.494, 8.159, 6.204], [8.336, 3.964, 6.26], [9.859, 0.768, 13.115], [6.788, 7.422, 5.975], [3.16, 3.911, 11.218], [6.866, 1.638, 10.08], [1.579, 0.03, 11.36], [6.843, 3.628, 5.686], [5.79, 6.148, 11.663], [4.354, 6.773, 11.174], [3.373, 5.506, 10.972], [8.824, 8.962, 10.188], [10.013, 2.304, 12.536], [8.656, 5.58, 6.156], [7.177, 8.365, 12.119], [0.212, 9.227, 6.556], [0.347, 2.67, 11.136], [4.4, 2.756, 8.532], [1.57, 3.64, 11.545], [8.275, 7.118, 6.636], [8.902, 7.42, 9.643], [1.48, 9.114, 10.579], [4.267, 8.167, 5.193], [3.259, 9.254, 5.943], [3.869, 7.798, 8.312], [1.657, 8.867, 5.832], [5.261, 3.991, 5.946], [10.205, 3.04, 15.984], [8.209, 6.432, 10.69], [2.66, 7.576, 14.959], [4.216, 2.88, 5.322], [3.048, 0.53, 11.647], [4.384, 4.504, 16.211], [7.295, 6.689, 12.001], [3.547, 3.239, 9.797], [1.594, 2.156, 5.715], [10.28, 0.24, 6.068], [2.362, 7.375, 8.74], [4.593, 7.665, 9.802], [3.879, 9.679, 13.992], [8.092, 7.309, 8.257], [8.33, 1.578, 9.319], [3.983, 3.337, 12.472], [6.824, 2.618, 11.301], [3.715, 9.208, 7.514], [9.198, 1.776, 15.994], [0.694, 10.394, 12.784], [5.203, 6.975, 5.872], [7.877, 5.867, 13.22], [8.313, 3.641, 7.841], [5.429, 1.6, 14.461], [7.841, 9.625, 11.261], [0.012, 2.103, 7.866], [10.475, 7.08, 9.587], [4.516, 6.73, 7.312], [3.172, 1.799, 5.992], [5.078, 5.465, 5.247], [3.427, 1.845, 7.603], [3.763, 7.601, 12.427], [9.978, 3.466, 10.03], [3.462, 0.288, 5.436], [4.916, 3.97, 7.559], [7.227, 5.525, 18.004], [6.701, 0.05, 10.623], [9.313, 2.744, 8.734], [3.886, 8.057, 14.0], [0.502, 9.185, 8.174], [9.547, 4.323, 18.842], [4.332, 4.328, 21.994], [1.856, 2.573, 23.752], [4.665, 6.078, 23.806], [9.915, 2.571, 23.806], [1.856, 6.075, 23.753], [5.817, 3.056, 19.488], [9.33, 6.1, 17.833], [3.222, 9.575, 22.279], [7.105, 9.576, 23.75], [5.81, 7.824, 23.38], [0.558, 4.32, 23.381], [4.332, 0.826, 21.995], [1.804, 7.826, 21.793], [0.557, 7.822, 23.38], [0.449, 6.473, 19.302], [2.075, 4.171, 18.17], [0.561, 0.821, 23.382], [8.473, 9.574, 22.279], [2.884, 5.818, 20.156], [4.239, 5.558, 17.482], [9.585, 0.822, 21.994], [5.646, 1.512, 16.436], [7.055, 7.821, 21.793], [3.059, 9.503, 20.125], [1.856, 9.573, 23.752], [1.941, 1.09, 17.686], [7.106, 6.077, 23.753], [7.444, 8.708, 15.783], [0.563, 9.921, 19.54], [7.449, 4.304, 19.613], [5.85, 9.289, 19.817], [0.608, 2.316, 19.872], [1.488, 8.139, 19.695], [0.957, 4.415, 19.746], [3.221, 6.077, 22.279], [5.807, 0.824, 23.381], [4.664, 9.574, 23.806], [7.102, 2.573, 23.751], [4.42, 9.297, 18.342], [6.563, 6.801, 16.125], [9.915, 6.072, 23.804], [1.805, 4.324, 21.796], [8.424, 6.174, 15.971], [8.472, 2.571, 22.28], [8.472, 6.072, 22.279], [4.662, 2.578, 23.807], [5.633, 5.727, 19.964], [8.301, 10.148, 19.998], [8.506, 7.875, 18.462], [9.582, 4.32, 21.995], [2.901, 4.551, 15.527], [3.222, 2.576, 22.279], [7.054, 0.824, 21.795], [8.23, 2.352, 20.116], [5.807, 4.326, 23.382], [9.689, 0.969, 19.423], [7.052, 4.326, 21.796], [5.678, 4.95, 15.394], [1.805, 0.826, 21.794], [9.583, 7.823, 21.992], [6.756, 7.373, 19.595], [5.328, 7.561, 14.607], [2.613, 8.175, 17.962], [6.32, 0.926, 19.82], [3.166, 2.81, 20.196], [4.333, 7.826, 21.992], [9.915, 9.572, 23.806], [2.385, 1.018, 19.572], [8.265, 6.092, 20.272], [4.169, 4.471, 19.31], [4.418, 0.79, 19.031], [9.603, 0.768, 14.722], [2.069, 9.962, 15.722], [4.618, 10.28, 16.601], [9.885, 5.173, 14.489], [9.469, 0.793, 17.353], [8.091, 9.577, 17.462], [6.258, 3.808, 13.177], [2.237, 1.636, 14.866], [0.381, 6.155, 16.519], [7.627, 2.104, 15.886], [1.819, 2.841, 16.465], [3.611, 1.419, 13.389], [4.507, 3.056, 16.97], [2.366, 6.399, 16.685], [6.37, 9.8, 14.028], [8.572, 10.495, 12.452], [5.747, 7.815, 17.785], [6.84, 0.665, 17.921]]}, "structure_after_r2SCAN": {"cell_angstrom": [10.5, 10.5, 29.0], "elements": "Si Si O O O O Si Si O Si Si Si O O Si O O O O O Si Si Si O Si Si O O Si Si O Si O O O O O Si Si O O O O O O O O O O O Si O Si O O O Si O O O Si O O O O O O O O Si Si O O O O O O O O Hf Hf O Hf Hf O O Hf O O Hf Hf O O O Hf O O O O O O O Hf O O Hf Hf Hf Hf O O Hf Hf O O O Hf Hf O O O O O O Hf O O Hf Hf O O O O Hf O O Hf O O O Hf O Hf O O Sr O Sr O In Sr O O O In In O In Sr O O O", "tags": "010100010111011111010101011000001110111100011011101101011010000110011010122222112222222112211212121211111112222112212221112122121212211111221111111111111111111111", "positions_angstrom": [[0.085, 1.847, 6.264], [1.13, 8.238, 9.306], [5.733, 1.923, 8.927], [0.786, 1.32, 10.48], [9.48, 2.924, 5.633], [9.494, 8.159, 6.204], [8.336, 3.964, 6.26], [9.935, 0.916, 13.027], [6.788, 7.422, 5.975], [3.18, 4.082, 11.141], [6.862, 1.681, 10.085], [1.638, 0.156, 11.269], [6.843, 3.628, 5.686], [5.763, 6.321, 11.695], [4.342, 6.934, 11.161], [3.355, 5.68, 10.917], [8.823, 9.038, 10.124], [10.045, 2.436, 12.438], [8.656, 5.58, 6.156], [7.236, 8.496, 12.124], [0.212, 9.227, 6.556], [0.386, 2.788, 11.056], [4.4, 2.756, 8.532], [1.602, 3.761, 11.459], [8.275, 7.118, 6.636], [8.907, 7.479, 9.632], [1.522, 9.208, 10.544], [4.267, 8.167, 5.193], [3.259, 9.254, 5.943], [3.869, 7.798, 8.312], [1.657, 8.867, 5.832], [5.261, 3.991, 5.946], [10.214, 3.415, 15.744], [8.175, 6.528, 10.683], [2.584, 7.958, 14.841], [4.216, 2.88, 5.322], [3.103, 0.701, 11.493], [4.404, 4.916, 16.01], [7.283, 6.838, 11.993], [3.569, 3.346, 9.759], [1.594, 2.156, 5.715], [10.28, 0.24, 6.068], [2.362, 7.375, 8.74], [4.621, 7.773, 9.775], [3.826, 9.998, 13.852], [8.092, 7.309, 8.257], [8.341, 1.595, 9.355], [4.029, 3.57, 12.395], [6.82, 2.673, 11.295], [3.715, 9.208, 7.514], [9.238, 2.128, 15.782], [0.785, 10.55, 12.727], [5.203, 6.975, 5.872], [7.88, 6.02, 13.199], [8.313, 3.641, 7.841], [5.395, 1.911, 14.326], [7.898, 9.721, 11.229], [0.012, 2.103, 7.866], [10.484, 7.137, 9.653], [4.516, 6.73, 7.312], [3.172, 1.799, 5.992], [5.078, 5.465, 5.247], [3.427, 1.845, 7.603], [3.719, 7.832, 12.347], [9.982, 3.558, 9.968], [3.462, 0.288, 5.436], [4.916, 3.97, 7.559], [7.229, 6.001, 17.816], [6.696, 0.112, 10.665], [9.313, 2.744, 8.734], [3.831, 8.377, 13.89], [0.502, 9.185, 8.174], [9.554, 4.823, 18.665], [4.326, 4.864, 21.807], [1.849, 3.108, 23.564], [4.658, 6.613, 23.618], [9.908, 3.106, 23.619], [1.85, 6.611, 23.565], [5.815, 3.576, 19.31], [9.332, 6.616, 17.691], [3.216, 10.11, 22.091], [7.098, 10.112, 23.563], [5.803, 8.359, 23.193], [0.552, 4.856, 23.194], [4.326, 1.361, 21.807], [1.798, 8.361, 21.606], [0.551, 8.357, 23.193], [0.456, 6.976, 19.15], [2.072, 4.686, 17.944], [0.554, 1.356, 23.194], [8.466, 10.109, 22.091], [2.904, 6.337, 19.961], [4.302, 6.008, 17.265], [9.578, 1.358, 21.806], [5.642, 1.923, 16.269], [7.048, 8.357, 21.606], [3.054, 10.017, 19.946], [1.849, 10.109, 23.564], [1.929, 1.55, 17.499], [7.1, 6.612, 23.566], [7.375, 9.118, 15.605], [0.567, 10.428, 19.386], [7.456, 4.815, 19.434], [5.836, 9.816, 19.66], [0.602, 2.808, 19.664], [1.482, 8.643, 19.519], [0.967, 4.886, 19.543], [3.215, 6.613, 22.092], [5.801, 1.359, 23.194], [4.658, 10.11, 23.618], [7.096, 3.109, 23.563], [4.405, 9.766, 18.181], [6.551, 7.188, 16.003], [9.909, 6.607, 23.616], [1.798, 4.86, 21.608], [8.445, 6.679, 15.825], [8.465, 3.107, 22.092], [8.466, 6.608, 22.091], [4.656, 3.113, 23.619], [5.654, 6.245, 19.782], [8.301, 10.632, 19.884], [8.49, 8.399, 18.288], [9.576, 4.855, 21.807], [2.921, 4.984, 15.332], [3.216, 3.112, 22.091], [7.048, 1.359, 21.607], [8.234, 2.862, 19.94], [5.801, 4.861, 23.195], [9.668, 1.444, 19.26], [7.046, 4.861, 21.608], [5.731, 5.311, 15.229], [1.798, 1.362, 21.606], [9.577, 8.358, 21.804], [6.758, 7.913, 19.44], [5.261, 7.906, 14.52], [2.604, 8.646, 17.796], [6.293, 1.432, 19.652], [3.136, 3.35, 19.999], [4.327, 8.362, 21.805], [9.908, 10.107, 23.618], [2.378, 1.531, 19.372], [8.277, 6.617, 20.077], [4.194, 4.986, 19.13], [4.414, 1.299, 18.832], [9.702, 0.995, 14.638], [1.978, 10.341, 15.554], [4.622, 10.706, 16.448], [9.933, 5.618, 14.383], [9.482, 1.23, 17.193], [8.051, 10.062, 17.219], [6.341, 3.983, 13.116], [2.207, 2.007, 14.678], [0.38, 6.651, 16.4], [7.66, 2.408, 15.602], [1.846, 3.272, 16.242], [3.592, 1.674, 13.229], [4.495, 3.475, 16.782], [2.372, 6.795, 16.572], [6.306, 10.145, 13.828], [8.671, 10.603, 12.382], [5.738, 8.292, 17.653], [6.873, 1.172, 17.78]]}, "run_times": ["melt and quench of 2 cells with the learned potential PET-MAD, 64 runs (162 atoms): 3,182 to 5,678 s each on 4 vCPUs (AMD EPYC, Intel Xeon).", "r²SCAN relaxation, 128 runs (162 atoms): 132 to 921 s each on 16 vCPUs (AMD EPYC, Intel Xeon).", "HSE06 single point, 4 runs (162 atoms): 503 to 770 s each on 16 vCPUs (AMD EPYC)."]}